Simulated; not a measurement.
{"fragment": "cyclo[C(CH2CH3)CH2CH2CHCH]", "formula": "C7H11", "face": "Rh(100)", "about": "Part of a network of reactions for the thermal atomic layer deposition of Rh on itself. The slab was cut from the crystal at rev-vdW-DF2's lattice (a = 3.811 Å), and is 7.6 Å thick, with its lowest 60% of atoms held. In rev-vdW-DF2 its surface energy is 14% above that of the lowest face that was tried, (111). In rev-vdW-DF2's tests of this slab with Cl, CO and an adatom, a finer k-mesh than the energies' moved an energy of adsorption by up to 0.01 eV (0.6%), a wider cell (where the site was the same) by 0.007 eV (0.4%), and more held layers by 0.02 eV (1.1%), where the percentages are of those energies' mean size.", "method": "Plane-wave PAW DFT. rev-vdW-DF2 made the structures and vibrations, from starts that learned potentials proposed, and r²SCAN+rVV10, optB88-vdW and RPBE are single points on those structures. optB88-vdW is close kin to rev-vdW-DF2, so their agreement shows little, and RPBE has no dispersion, so it binds large fragments too weakly. A star marks what is adsorbed. Each fragment is alone in its cell on a clean face, where a film that grows is crowded and rough. Energies are electronic, with no zero-point energy unless they say so. The slab is Rh80, with its lowest 48 atoms held, in a cell of 1.16 nm² by 25 Å, with a dipole correction. Its k-mesh is 2×2 shifted for structures and 3×3 for energies, which are extrapolated from a Gaussian smearing of 0.2 eV. Each energy had a search for lower electronic states. rev-vdW-DF2's also tested for a magnet, and the other methods have spin only where it found one. Free molecules and solids were relaxed in rev-vdW-DF2 too, in cells and meshes of their own, and each method has one cutoff for them and the slab. Atoms count as bonded within 1.22 times the sum of their covalent radii plus 0.1 Å, and hollows of different stacking aren't told apart. Wavenumbers are with the slab held still, so by the reduced mass the stretch of a bond to one of its atoms is too low, by up to about half where that atom is much the lighter.", "search": "The learned potential PET-MAD relaxed 112 starts, which were made by docking it at random sites. It then tried 96 changes to the lowest. Another learned potential relaxed 144 more starts. DFT relaxed 5 of the proposed structures.", "known_errors": ["Against 9 binding energies of H, O and small molecules on Ru, Rh and Ir, derived from measurements, the mean absolute error was 0.33 eV (29% of the mean size) in rev-vdW-DF2, 0.49 (43%) in r²SCAN+rVV10, 0.33 (29%) in optB88-vdW and 0.29 (25%) in RPBE. In rev-vdW-DF2, all of them were too strong. RPBE's error is mostly that of NH₃ and two alkanes, which it binds too weakly or not at all. In rev-vdW-DF2, 7 differences between them of over 0.2 eV (0.61 on average) were 25% off, and 100% had the right sign. So rev-vdW-DF2 missed our pass mark (0.2 eV and 25%, with differences under 50% off and 85% right in sign). Trends between faces are barely tested. No measured case had a halogen, a precursor or a large ligand, or was on Mo or a compound.", "A random 75 early fragments were searched again, about three times as hard and from another seed. In rev-vdW-DF2 that found a state over 0.1 eV lower (3% of a mean formation energy) in 6 of them, by at most 0.8 eV. The larger ones among them had had about 50 to 65 starts on PET-MAD, where later ones have 112."], "first_starts_that_became_something_else_on_PET-MAD": {"cyclo[C(CH2CH3)CCHCH2CH2]* + H*": 10, "cyclo[C(CH2CH3)CH2CH2CCH]* + H*": 3, "cyclo[C(CH2CH3)CHCH2CHCH]* + H*": 1}, "formation_energy_eV": {"reaction": "7 CH4(g) → cyclo[C(CH2CH3)CH2CH2CHCH]* + 8.5 H2(g)", "rev-vdW-DF2": 4.39, "r²SCAN+rVV10": 4.81, "optB88-vdW": 4.39, "RPBE": 7.07, "range": "2.68 eV, 52% of their mean size (0.42 eV without RPBE)", "signs": "agree"}, "in_rev-vdW-DF2": {"bonded": "C to 1 Rh (×3)", "bonds_to_the_slab_Å": {"C8–Rh(s)": [2.16], "C9–Rh(s)": [2.34], "C11–Rh(s)": [2.1]}, "own_bonds_Å": {"C1–C5": 1.52, "C5–C8": 1.52, "C8–C9": 1.44, "C9–C11": 1.45, "C11–C13": 1.52, "C8–C16": 1.53, "C13–C16": 1.55}, "bader_charge_e": -0.06, "bader_charges_e": {"C1": 0.01, "C5": 0.06, "C8": -0.06, "C9": -0.11, "C11": -0.09, "C13": 0.02, "C16": 0.01}, "work_function_eV": {"clean": 5.37, "with_it": 4.35}, "d_band_centre_of_the_bonded_atoms_when_clean_eV": -1.69, "largest_move_of_a_slab_atom_Å": 0.18, "wavenumbers_cm-1": "46 60 84 128 139 185 201 216 246 307 392 406 499 608 698 738 753 792 803 880 891 923 940 967 1019 1037 1044 1079 1117 1134 1182 1209 1237 1252 1285 1315 1349 1354 1385 1394 1401 1410 1427 2611 2618 2737 2861 2919 2936 2937 2965 3012 3015 3027", "poses_and_their_eV_above_it_on_the_structures_mesh": [["C to 1 Rh (×3)", 0.0], ["C to 1 Rh (×2); C to 2 Rh", 0.0], ["C to 1 Rh (×3); C to 2 Rh; H to 1 Rh", 0.1]], "structure_Å": "C1 0.00 0.00 3.14; H2 -1.01 0.19 3.54; H3 -0.14 -0.44 2.12; H4 0.48 -0.77 3.76; C5 0.85 1.27 3.09; H6 1.85 1.04 2.69; H7 1.00 1.62 4.13; C8 0.25 2.43 2.33; C9 1.06 3.59 2.08; H10 2.15 3.58 2.19; C11 0.30 4.83 2.15; H12 0.80 5.72 2.54; C13 -1.08 4.47 2.69; H14 -1.21 4.92 3.69; H15 -1.93 4.91 2.10; C16 -1.13 2.93 2.75; H17 -1.36 2.57 3.77; H18 -1.97 2.51 2.13; Rh(s) 0.47 2.36 0.18; Rh(s) 0.46 5.08 0.07"}, "run_times": ["a search for a fragment's poses with the learned potential PET-MAD (98 atoms): 762 s on 16 vCPUs (AMD EPYC).", "relaxations with a learned potential, and not DFT (98 atoms): 26 s on one shared H100.", "rev-vdW-DF2 relaxation of a slab, 6 runs (80 to 98 atoms): 67 to 550 s each on 16 vCPUs (AMD EPYC, Intel Xeon).", "rev-vdW-DF2 single point on a slab, with a search for lower electronic states, 4 runs (80 to 98 atoms): 36 to 509 s each on 16 vCPUs (AMD EPYC).", "r²SCAN+rVV10 single point on a slab, with a search for lower electronic states, 2 runs (80 to 98 atoms): 157 to 242 s each on 16 vCPUs (AMD EPYC).", "optB88-vdW single point on a slab, with a search for lower electronic states, 2 runs (80 to 98 atoms): 129 to 257 s each on 16 vCPUs (Intel Xeon).", "RPBE single point on a slab, with a search for lower electronic states, 2 runs (80 to 98 atoms): 52 to 153 s each on 16 vCPUs (AMD EPYC, Intel Xeon).", "rev-vdW-DF2 force constants of an adsorbate by finite differences in the DFT code, 3 runs (98 atoms): 968 to 2,501 s each on 16 vCPUs (AMD EPYC, Intel Xeon)."]}